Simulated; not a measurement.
{"formula": "CaFeCmHfO6", "space_group": "F-43m", "property": "effective masses", "method": {"name": "r²SCAN+U without spin–orbit coupling or phonons, as the bare bands' conductivity masses, averaged over each edge's carriers at 300 K", "program": "The DFT code and BoltzTraP2 26.3.1", "known_error": "We have no test on magnets or on bands as narrow as its electrons', whose masses depend strongly on the functional and the U, and whose real carriers often hop as small polarons."}, "notes": ["The distance to the next band is the least at one k-point, among the states within 0.1 eV of the edge.", "The masses are averaged over magnetic domains.", "The moments are held in their order, which a real crystal may have lost at 300 K. Another order, even of nearly the same energy, can halve or double a heavy mass.", "Values are capped at 50 mₑ. A heavier mass is only rough, and the interpolation's noise can make it far too light.", "These masses can depend strongly on the U, and with the same U two codes differed by a quarter in one of our tests. Real carriers in such a crystal may hop as small polarons, which are left out.", "In reality an actinide's 5f bands are much changed by spin–orbit coupling and by correlation, which are left out, so the figures for any edge that is made of them are only a rough guide.", "The remaining notes are on the crystal's structure and ground state.", "Nearly all the compounds of Cm from which the hull is built are copies of like elements' compounds, so a missing competing phase is likelier than usual.", "In our tests on oxides, the gap in r²SCAN with a U missed measured ones by 0.5 eV on average, and was about as often too wide as too narrow.", "With spin–orbit coupling a gap in r²SCAN+U is usually too narrow, so it needn't be nearer the real one than the gap without.", "r²SCAN+U can choose the wrong magnetic order, or give one to a crystal that really has none."], "values": {"electron_mass_mₑ": "over 50", "electron_density_of_states_mass_mₑ": 39, "effective_density_of_conduction_states_at_300_K_per_cm3": 6e+21, "distance_to_the_next_conduction_band_of_its_spin_eV": 0.01, "hole_mass_mₑ": 1.7, "hole_density_of_states_mass_mₑ": 5.3, "effective_density_of_valence_states_at_300_K_per_cm3": 3e+20, "distance_to_the_next_valence_band_of_its_spin_eV": 0.0}, "structure": {"cell": {"a": 7.965}, "sites": [["Ca", "4a", 0, 0, 0], ["Fe", "4c", 0.25, 0.25, 0.25], ["Cm", "4b", 0.5, 0.5, 0.5], ["Hf", "4d", 0.75, 0.75, 0.75], ["O", "24g", 0.004, 0.25, 0.25]], "relaxed_in": "r²SCAN+U (U = 2.5 eV on Fe)", "starting_structure": "a guess, made by putting other elements into another crystal's structure, with its cell estimated from like compounds, by learned potentials and a fit to DFT's volumes"}, "ground_state": {"method": "r²SCAN+U", "program": "dft", "energy_above_hull_meV_per_atom": 231, "magnetic_order": "antiferromagnetic"}, "notes_on_the_results": {"notes": ["Electrons: 64 mₑ in all directions. Their density-of-states mass, with all bands and valleys, is 38.6 mₑ. At the edge's own wavevector, the next band of its spin lies 0.06 eV higher. Among the states within 0.1 eV of the edge, that vertical distance falls to about 0.01 eV.", "Two bands of one spin meet at the valence top, to within 5 meV.", "The magnetic cell is twice as large as the crystal's primitive cell. That folds the bands, so the next band can be the same one, brought from another wavevector."]}, "run_times": {"this_property": ["r²SCAN+U single point with band energies, 6 runs (20 atoms, 256 k-points, spin-polarised): from 79 s (bands at 32 k-points) to 6.2 min (bands at 320 k-points) on 16 vCPUs, summing to 19 min.", "BoltzTraP2, band interpolation and Boltzmann transport (20 atoms, 24 bands, 479 irreducible k-points): 26 s on 4 vCPUs (AMD EPYC).", "Together these used 5.1 vCPU-hours."]}}